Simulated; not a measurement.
{"formula": "ZnIn2Te2S2", "space_group": "P1", "property": "lattice thermal conductivity", "of": {"temperature_K": 600}, "method": {"name": "the phonons' Boltzmann equation with three-phonon, four-phonon and isotope scattering, and wave-like tunnelling between branches, on forces from r²SCAN+rVV10", "program": "The DFT code, phono3py 4.13 and FourPhonon 1.3, with our own scripts for the force constants", "known_error": "In our test of r²SCAN near 300 K on 7 crystals with such strongly damped phonons, it was typically a factor of 1.4 from the measured value, and mostly too low."}, "notes": ["Te and S are ordered here on sites with like surroundings, over which a real sample may mix them at random. The conductivity is the ordered model's. Scattering by disorder is left out, so the disordered alloy's may be several times lower, above all where it mixes unlike masses.", "The conductivity is a mean over directions, for the perfect lattice as it is at 0 K, whether or not that survives to this temperature.", "The force constants were fitted to the forces in 296 randomly displaced supercells, with Born charges found by perturbation theory with r²SCAN.", "The strongest bonds set the cubic forces' share, which says little of a loosely held atom.", "The carriers' medians are weighted by the heat that each mode carries, and that of the free path needn't be the product of the other two. These medians follow whichever modes still carry the heat, so more scattering can raise them.", "Branches are counted from the lowest at each wavevector.", "The phonons' mesh has 1,859 wavevectors, and a listed mode's share of the heat is that of all its equivalent wavevectors together. The modes nearest Γ also stand for the longer waves that the mesh misses, so their shares, and those of the lowest frequencies, depend on the mesh. The four-phonon rates are sampled at random, so the lifetime and share of a mode that is scattered mostly that way can be far off.", "Tunnelling between branches is in the conductivity, and is left out of the shares of the heat and of the medians.", "An element's sites are numbered in the order in which the structure lists them.", "Wavevectors q are in the reciprocal axes of the conventional cell.", "The values leave out spin–orbit coupling.", "The remaining notes are on the crystal's structure and ground state.", "The gap in r²SCAN+rVV10 is typically 20 to 30% too narrow, by our tests."], "caution": "Some of these results are doubtful; see the notes after them.", "structure": {"cell": {"a": 5.654, "b": 5.936, "c": 7.127, "alpha": 67.29, "beta": 66.62, "gamma": 89.88}, "sites": [["Zn", "1a", 0, 0, 0], ["In", "1a", 0.2737, 0.7733, 0.5093], ["In", "1a", 0.4928, 0.5381, 0.0169], ["Te", "1a", 0.063, 0.1518, 0.2833], ["Te", "1a", 0.8631, 0.3711, 0.7302], ["S", "1a", 0.3731, 0.9038, 0.7688], ["S", "1a", 0.6528, 0.6617, 0.2485]], "relaxed_in": "r²SCAN+rVV10", "starting_structure": "a calculated one from the Open Quantum Materials Database"}, "values": {"conductivity_W_per_m_K": 2.5, "conductivity_by_axis_W_per_m_K": {"a": 2.0, "b": 2.5, "c": 2.9}, "principal_conductivities_W_per_m_K": [2.0, 2.4, 3.0], "isotopically_pure_conductivity_W_per_m_K": 2.5, "conductivity_in_100_nm_grains_W_per_m_K": 1.6, "conductivity_by_axis_within_one_100_nm_grain_W_per_m_K": {"a": 1.3, "b": 1.6, "c": 1.8}, "frequency_below_which_heat_is_carried_in_100_nm_grains_cm-1": {"50%": 36, "90%": 59}, "percent_of_heat_by_the_lowest_three_branches_in_100_nm_grains": 87, "lattice_thermal_diffusivity_mm2_per_s": 1.7, "isochoric_heat_capacity_MJ_per_m3_K": 1.43, "heat_carriers": {"median_free_path_nm": 50, "median_speed_km_per_s": 1.9, "median_lifetime_ps": 23, "percent_of_heat_capacity_that_carries_half_the_heat": 0.94}, "frequency_below_which_heat_is_carried_cm-1": {"50%": 31, "90%": 52}, "percent_of_heat_by_frequency_cm-1": {"0 to 10": 6, "10 to 20": 19, "20 to 30": 21, "30 to 40": 25, "40 to 50": 16, "50 to 60": 6, "60 to 70": 2, "over 70": 4}, "percent_of_heat_by_branch": {"1": 36, "2": 29, "3": 26, "4": 2, "5": 2, "6": 1, "7 to 21": 3}, "modes_that_carry_the_most_heat": [{"branch": 1, "at": "q = (1/13, 0, 1/13)", "equivalent_wavevectors": 2, "frequency_cm-1": 8, "speed_km_per_s": 2.3, "lifetime_ps": 180, "percent_of_heat": 1.7}, {"branch": 1, "at": "q = (0, 1/13, 0)", "equivalent_wavevectors": 2, "frequency_cm-1": 9, "speed_km_per_s": 2.5, "lifetime_ps": 160, "percent_of_heat": 1.7}, {"branch": 3, "at": "q = (0, 1/13, 0)", "equivalent_wavevectors": 2, "frequency_cm-1": 15, "speed_km_per_s": 3.0, "lifetime_ps": 110, "percent_of_heat": 1.6}, {"branch": 3, "at": "q = (1/13, 0, −2/143)", "equivalent_wavevectors": 2, "frequency_cm-1": 18, "speed_km_per_s": 3.4, "lifetime_ps": 71, "percent_of_heat": 1.4}, {"branch": 3, "at": "q = (0, 0, 1/11)", "equivalent_wavevectors": 2, "frequency_cm-1": 18, "speed_km_per_s": 3.7, "lifetime_ps": 62, "percent_of_heat": 1.4}, {"branch": 3, "at": "q = (1/13, 0, 1/13)", "equivalent_wavevectors": 2, "frequency_cm-1": 17, "speed_km_per_s": 3.4, "lifetime_ps": 51, "percent_of_heat": 1.0}, {"branch": 1, "at": "q = (1/13, 0, −2/143)", "equivalent_wavevectors": 2, "frequency_cm-1": 8, "speed_km_per_s": 1.8, "lifetime_ps": 160, "percent_of_heat": 0.9}, {"branch": 1, "at": "q = (0, 1/13, 1/11)", "equivalent_wavevectors": 2, "frequency_cm-1": 8, "speed_km_per_s": 1.7, "lifetime_ps": 190, "percent_of_heat": 0.9}], "heat_capacity_weighted_anharmonic_linewidth_percent_of_frequency": 4.0, "cubic_forces_at_classical_thermal_displacements_percent_of_harmonic": 28, "four_phonon_percent_of_heat_carrying_phonons_scattering": 19, "tunnelling_percent_of_conductivity": 3}, "ground_state": {"method": "r²SCAN+rVV10", "program": "dft", "energy_above_hull_meV_per_atom": 46, "magnetic_order": "none"}, "notes_on_the_results": {"notes": ["The direction of the lowest principal value lies 8° from a.", "The conductivity would be 25% higher without four-phonon scattering, and unchanged in the relaxation-time approximation.", "Our own correction for the longest sound waves, which phono3py's mesh samples poorly, gives 10% of the conductivity.", "The grains' walls are taken to scatter every phonon. The conductivity in grains includes 0.09 W/(m K) of tunnelling, which was calculated again with the walls' scattering added to the modes' widths. The values by axis within one grain include tunnelling.", "Tunnelling isn't calculated again for the mean values without four-phonon scattering and with one isotope of each element, but is held at 0.08 W/(m K).", "By the fitted force constants, the lowest optical mode at Γ is 62 cm⁻¹, with 49% of its kinetic energy on Te (31% on Te2 and 17% on Te1) and 39% on In (20% on In1 and 19% on In2); and the lowest mode of the waves that double the cell, at q = (1/2, 1/2, 0), is 33 cm⁻¹, with 46% of its kinetic energy on In (30% on In1 and 16% on In2) and 41% on Te (30% on Te2 and 12% on Te1). Under 40 cm⁻¹ the fit can be off by tens of cm⁻¹, and can hide a weak instability. A mode can be low because its atoms are heavy, so these shares needn't show which atom is held most loosely.", "At 600 K its phonons are strongly damped. Heat then also shifts their frequencies, which is left out, and can change the value by a third or more.", "A separate calculation of its harmonic spectrum, by frozen waves, found no imaginary mode at its own wavevectors."]}, "run_times": {"this_property": ["Drawing of randomly displaced supercells: 2 s on 4 vCPUs (AMD EPYC).", "r²SCAN+rVV10 single point, 198 runs: from 6 s (35 atoms, 6 k-points) to 16 s (35 atoms, 16 k-points) on 16 vCPUs (AMD EPYC), summing to 32 min.", "r²SCAN+rVV10 single point, 102 runs: from 13 s (21 atoms, 9 k-points) to 22 s (28 atoms, 2×2×2 k-mesh) on 4 vCPUs (AMD EPYC), summing to 29 min.", "r²SCAN DFPT permittivity and Born charges with their ground state (7 atoms, 150 k-points, 378-point k-mesh for the density and further k-points of its own for the field's response): 1.9 min on 16 vCPUs (AMD EPYC).", "phono3py and FourPhonon, phonon Boltzmann transport with three-phonon scattering and randomly sampled four-phonon processes, after a fit of force constants to given forces (7 atoms, 1,859 three-phonon q-points): 15 min on 16 vCPUs (Intel Xeon).", "Together these used 15 vCPU-hours."]}}